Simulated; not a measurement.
{"material": "amorphous SiO₂/largely crystalline HfO₂ with an oxide layer of 50% Gd and 50% Sm", "family": "dipole layers between amorphous silica and largely crystalline hafnia", "design": {"dopant": "Sm", "codopant": "Gd", "share": 50}, "added_cations_1e14_per_cm2": {"Gd": 3.63, "Sm": 3.63}, "method": "Learned potentials made this structure. NEP89 quenched the two films, and PET-MAD relaxed them, and then, with every mass set to 25 u, melted the middle of the stack at 5000 K, held it at 3200 K for 4.5 ps, cooled it to 1400 K in 9 ps and then to 100 K, and relaxed it. r²SCAN in VASP at 420 eV (PAW, Γ point, dipole correction) then relaxed it for up to 12 steps, towards 0.12 eV/Å. Atoms tagged 0 stayed where the potentials put them, and those tagged 2 moved as one body. A threshold shift is the vacuum step of a blank, which is the same stack with a layer of HfO₂, less this stack's. The learned potential is poor for open 4f shells, so it melted Y in place of Gd, and only the DFT relaxation tells the two apart. There Gd is trivalent, with its 4f electrons held in the core, so their levels are left out of the gap. The learned potential is poor for open 4f shells, so it melted Y in place of Sm, and only the DFT relaxation tells the two apart. There Sm is trivalent, with its 4f electrons held in the core, so their levels are left out of the gap. Our DFT code has no PAW file of Eu, Gd or Yb with 4f in the core, so VASP calculated these cells. The undoped ones are our DFT code's.", "check_against_measurements": "This method missed its check: for six elements, differences between mean shifts were 0.32 V off, where 0.25 was allowed and predicting no change gives 0.44. That supports a large change's direction, and not its size. The other quantities are unchecked. Measured with Gd alone, in other stacks: about −0.35 V from a cap of unknown dose, though +0.11 V without the gate's silicon overlayer (Caraveo-Frescas et al., Applied Physics Letters, 2012). No measured shift was compared for Sm.", "limits": "There is no silicon channel, gate metal or fixed charge, and the layer was put at the interface by hand. The potentials have no explicit long-range electrostatics. PET-MAD's energies favour large dipoles more than r²SCAN's do, so it probably exaggerates differences between layers. The slab's free faces can set its gap. The melt's height is fixed by an assumed volume for each oxide, which the added thickness mostly repeats.", "note": "This is one small glass. Its step scatters from glass to glass by 0.6 to 1.2 V, depending on the layer, so only the mean of many is a prediction. A state's shares are of its weight inside VASP's PAW spheres, and another division would give other shares.", "caution": "Some of these results are doubtful; see the notes after them.", "zero_of_the_shifts": "The blank only adds HfO₂ to HfO₂, which should shift nothing, yet its vacuum step lies 0.26 ± 0.05 V from that of the stack with no layer, for an unknown cause. So the zero of these shifts is unsure by about that much, and those from the blank were mostly more negative than the measured ones.", "threshold_shift_of_all_cells_V": {"mean": -0.564, "standard_error": 0.083, "cells": 127, "mean_from_the_stack_with_no_layer": -0.296}, "r2SCAN": {"vacuum_step_hafnia_less_silica_eV": -1.306, "slab_gap_eV": 4.476, "highest_filled_state_shares": {"O": 0.93, "Si": 0.0, "Hf": 0.05, "Gd": 0.01, "Sm": 0.01}, "lowest_empty_state_shares": {"O": 0.14, "Si": 0.0, "Hf": 0.85, "Gd": 0.01, "Sm": 0.0}, "threshold_shift_V": 0.076, "largest_force_left_eV_per_angstrom": 0.276, "dopants": {"Gd": {"effective_coordination_number": 4.76, "oxygen_bond_angstrom": 2.277, "share_of_its_oxygens_on_Si": 0.42, "share_of_its_oxygens_on_Hf": 0.58}, "Sm": {"effective_coordination_number": 5.51, "oxygen_bond_angstrom": 2.328, "share_of_its_oxygens_on_Si": 0.52, "share_of_its_oxygens_on_Hf": 0.48}}, "Si_O_Si_bridges": 42, "oxygens_on_one_Si": 13, "O_O_bonds": 0}, "structure_from_the_learned_potentials": {"cell_angstrom": [10.5, 10.5, 29.0], "elements": "O Si O O Si Si O O O O O Si O Si O Si O O Si O O O O Si Si O Si O Si O Si O O O Si Si O O Si O O O Si O Si O Si Si Si O O O Si Si O O O Si O O O O O O O Si O O O O O O O O O Hf Hf O O O O O O O O Hf O O O O O O O Hf O O O O O O Hf Hf O O O O Hf O Hf Hf O O O Hf Hf O O O O Hf O O O Hf O Hf O O O Hf Hf Hf O Hf O Hf O Hf Hf Hf Hf O O Hf O O O O O O Gd O O O O Gd Gd Sm O Gd Sm Sm O Sm", "tags": "10000011001001100010110110111100101010111001000100110000111000100000101021221112222212211222121221111221111112211112122111212222222222111122111111111111111111111111", "positions_angstrom": [[8.426, 9.699, 9.645], [5.124, 1.172, 6.185], [5.323, 3.706, 8.523], [8.865, 1.651, 5.888], [7.66, 2.62, 6.407], [10.136, 1.412, 6.858], [5.962, 10.179, 11.479], [3.668, 0.273, 10.436], [8.237, 4.099, 6.154], [4.528, 6.225, 8.529], [8.435, 6.375, 13.684], [8.641, 9.618, 8.015], [7.549, 8.554, 5.163], [4.561, 5.38, 14.695], [1.816, 3.846, 12.062], [0.167, 6.698, 8.549], [8.772, 8.165, 7.313], [3.753, 8.69, 8.99], [2.853, 9.942, 9.363], [9.89, 0.076, 7.736], [10.038, 4.038, 10.328], [4.678, 1.004, 12.982], [0.75, 8.021, 7.753], [6.951, 7.069, 13.877], [0.635, 8.37, 11.019], [2.434, 0.303, 8.049], [5.689, 8.571, 11.418], [6.788, 8.155, 12.661], [2.609, 3.31, 10.738], [3.237, 4.52, 9.896], [5.025, 7.752, 8.574], [9.002, 6.321, 5.345], [5.956, 1.813, 10.265], [10.246, 2.674, 7.887], [9.053, 0.101, 10.869], [6.013, 2.256, 8.72], [7.027, 7.778, 15.367], [3.163, 4.462, 7.126], [10.48, 2.703, 9.544], [1.591, 2.48, 9.787], [4.263, 8.212, 12.019], [3.552, 1.296, 5.805], [1.809, 5.321, 6.824], [1.564, 9.285, 10.106], [9.44, 5.14, 6.373], [1.423, 5.681, 8.376], [2.34, 0.419, 6.439], [9.458, 5.927, 14.886], [8.935, 7.883, 5.704], [7.305, 10.165, 7.29], [1.198, 7.47, 12.234], [2.976, 1.52, 15.613], [4.047, 4.688, 8.518], [1.264, 8.144, 6.204], [5.156, 1.198, 7.823], [0.493, 4.634, 6.103], [6.0, 7.952, 9.911], [4.842, 1.039, 11.279], [9.798, 1.362, 10.2], [9.471, 5.82, 7.85], [0.996, 1.225, 6.033], [10.416, 8.448, 5.3], [5.806, 5.94, 13.774], [2.024, 6.709, 5.957], [6.22, 2.295, 5.695], [6.49, 9.203, 6.242], [7.465, 2.416, 8.011], [5.609, 8.139, 7.098], [10.404, 7.148, 10.102], [2.268, 9.375, 5.916], [3.775, 2.454, 11.422], [5.518, 10.246, 5.508], [4.396, 4.98, 23.787], [6.046, 3.144, 18.0], [6.88, 10.229, 22.019], [8.355, 3.23, 23.406], [9.943, 6.538, 19.512], [5.26, 8.572, 20.18], [1.641, 0.012, 13.214], [1.63, 3.226, 22.02], [4.398, 8.478, 23.783], [6.877, 3.231, 22.023], [9.603, 3.238, 21.819], [4.398, 1.479, 23.784], [10.048, 9.455, 11.608], [5.765, 4.98, 22.314], [4.356, 10.232, 21.826], [1.897, 8.774, 15.571], [6.1, 1.494, 15.65], [1.63, 6.726, 22.022], [1.956, 1.474, 23.834], [9.65, 1.482, 23.772], [8.713, 2.208, 16.375], [0.517, 4.977, 22.305], [3.256, 2.862, 18.344], [7.21, 8.481, 23.834], [1.955, 4.974, 23.835], [0.362, 1.554, 20.211], [10.433, 9.919, 17.651], [10.173, 7.18, 15.6], [9.184, 8.775, 16.603], [0.52, 8.476, 22.303], [4.352, 6.732, 21.828], [0.476, 4.736, 20.181], [1.008, 6.301, 18.297], [0.284, 2.091, 14.421], [9.435, 3.066, 19.7], [8.517, 0.646, 12.322], [5.678, 8.576, 16.883], [0.52, 1.476, 22.302], [7.211, 1.479, 23.833], [7.439, 9.781, 17.097], [5.011, 10.34, 17.826], [7.277, 1.373, 17.348], [10.302, 3.361, 15.928], [1.956, 8.478, 23.834], [2.466, 10.288, 19.042], [6.879, 6.729, 22.024], [1.633, 10.227, 22.017], [10.216, 0.36, 13.572], [5.207, 5.107, 16.19], [3.79, 7.837, 17.751], [9.649, 4.982, 23.779], [1.7, 4.32, 18.488], [9.65, 8.478, 23.774], [8.356, 6.728, 23.407], [4.35, 3.235, 21.828], [9.603, 6.73, 21.818], [7.208, 4.979, 23.837], [3.101, 3.225, 23.412], [8.356, 10.228, 23.404], [5.768, 1.479, 22.312], [9.606, 10.23, 21.818], [3.103, 10.226, 23.41], [0.302, 8.374, 20.183], [4.724, 3.397, 19.596], [6.136, 6.979, 18.122], [4.649, 6.749, 19.461], [3.102, 6.726, 23.412], [5.768, 8.48, 22.312], [4.355, 10.289, 19.714], [0.091, 3.104, 18.007], [3.385, 5.178, 19.32], [0.527, 10.212, 19.48], [1.589, 4.474, 16.466], [5.769, 5.082, 20.11], [10.469, 4.888, 14.154], [8.592, 4.882, 19.246], [8.879, 7.365, 18.059], [3.388, 6.516, 14.686], [2.843, 8.552, 13.562], [9.228, 9.831, 14.854], [4.722, 9.329, 15.238], [8.819, 4.931, 16.027], [4.0, 3.898, 14.312], [7.187, 5.201, 17.593], [6.264, 0.032, 14.002], [2.717, 2.126, 13.535], [5.269, 1.498, 20.175], [2.919, 10.216, 16.682], [2.012, 6.828, 16.412], [4.485, 2.911, 16.286], [8.149, 1.726, 19.142], [0.256, 5.278, 11.948]]}, "structure_after_r2SCAN": {"cell_angstrom": [10.5, 10.5, 29.0], "elements": "O Si O O Si Si O O O O O Si O Si O Si O O Si O O O O Si Si O Si O Si O Si O O O Si Si O O Si O O O Si O Si O Si Si Si O O O Si Si O O O Si O O O O O O O Si O O O O O O O O O Hf Hf O O O O O O O O Hf O O O O O O O Hf O O O O O O Hf Hf O O O O Hf O Hf Hf O O O Hf Hf O O O O Hf O O O Hf O Hf O O O Hf Hf Hf O Hf O Hf O Hf Hf Hf Hf O O Hf O O O O O O Gd O O O O Gd Gd Sm O Gd Sm Sm O Sm", "tags": "10000011001001100010110110111100101010111001000100110000111000100000101021221112222212211222121221111221111112211112122111212222222222111122111111111111111111111111", "positions_angstrom": [[8.393, 9.698, 9.63], [5.124, 1.172, 6.185], [5.323, 3.706, 8.523], [8.865, 1.651, 5.888], [7.66, 2.62, 6.407], [10.136, 1.412, 6.858], [5.994, 10.099, 11.389], [3.668, 0.219, 10.443], [8.237, 4.099, 6.154], [4.528, 6.225, 8.529], [8.631, 6.24, 13.5], [8.641, 9.618, 8.015], [7.549, 8.554, 5.163], [4.725, 5.265, 14.378], [1.806, 3.812, 11.988], [0.167, 6.698, 8.549], [8.772, 8.165, 7.313], [3.753, 8.69, 8.99], [2.843, 9.935, 9.35], [9.89, 0.076, 7.736], [10.001, 4.025, 10.254], [4.739, 0.952, 12.888], [0.75, 8.021, 7.753], [7.125, 6.931, 13.673], [0.621, 8.392, 10.98], [2.434, 0.303, 8.049], [5.817, 8.481, 11.306], [6.969, 8.055, 12.486], [2.61, 3.288, 10.677], [3.205, 4.524, 9.864], [5.025, 7.752, 8.574], [9.002, 6.321, 5.345], [6.013, 1.764, 10.245], [10.246, 2.674, 7.887], [8.993, 0.098, 10.847], [6.013, 2.256, 8.72], [7.158, 7.59, 15.175], [3.163, 4.462, 7.126], [10.466, 2.679, 9.528], [1.576, 2.442, 9.755], [4.415, 8.006, 11.852], [3.552, 1.296, 5.805], [1.809, 5.321, 6.824], [1.53, 9.31, 10.063], [9.44, 5.14, 6.373], [1.423, 5.681, 8.376], [2.34, 0.419, 6.439], [9.573, 5.82, 14.798], [8.935, 7.883, 5.704], [7.305, 10.165, 7.29], [1.232, 7.488, 12.153], [2.996, 1.331, 15.476], [4.047, 4.688, 8.518], [1.264, 8.144, 6.204], [5.156, 1.198, 7.823], [0.493, 4.634, 6.103], [6.118, 7.93, 9.787], [4.873, 0.999, 11.216], [9.765, 1.361, 10.22], [9.471, 5.82, 7.85], [0.996, 1.225, 6.033], [10.416, 8.448, 5.3], [6.022, 5.768, 13.492], [2.024, 6.709, 5.957], [6.22, 2.295, 5.695], [6.49, 9.203, 6.242], [7.465, 2.416, 8.011], [5.609, 8.139, 7.098], [10.367, 7.185, 10.072], [2.268, 9.375, 5.916], [3.813, 2.426, 11.28], [5.518, 10.246, 5.508], [4.525, 4.835, 23.522], [6.127, 3.006, 17.806], [7.009, 10.084, 21.754], [8.484, 3.085, 23.141], [10.074, 6.385, 19.272], [5.414, 8.44, 19.942], [1.639, -0.109, 13.052], [1.76, 3.081, 21.755], [4.527, 8.333, 23.518], [7.006, 3.086, 21.758], [9.732, 3.093, 21.554], [4.528, 1.334, 23.518], [10.013, 9.455, 11.566], [5.894, 4.835, 22.048], [4.485, 10.086, 21.561], [2.006, 8.562, 15.387], [6.191, 1.405, 15.473], [1.76, 6.581, 21.757], [2.085, 1.329, 23.568], [9.779, 1.337, 23.507], [8.789, 2.069, 16.177], [0.646, 4.832, 22.04], [3.31, 2.605, 18.313], [7.339, 8.336, 23.569], [2.084, 4.829, 23.57], [0.477, 1.423, 19.964], [10.675, 9.798, 17.463], [10.259, 7.09, 15.476], [9.368, 8.671, 16.466], [0.649, 8.33, 22.038], [4.481, 6.587, 21.563], [0.624, 4.576, 19.96], [1.044, 6.036, 18.005], [0.311, 1.982, 14.244], [9.531, 2.928, 19.474], [8.437, 0.585, 12.312], [5.846, 8.47, 16.651], [0.65, 1.331, 22.037], [7.34, 1.334, 23.568], [7.592, 9.659, 16.87], [5.191, 10.236, 17.607], [7.342, 1.235, 17.135], [10.38, 3.229, 15.76], [2.085, 8.333, 23.569], [2.631, 10.132, 18.89], [7.008, 6.584, 21.759], [1.762, 10.082, 21.752], [10.245, 0.252, 13.444], [5.264, 5.088, 15.931], [3.948, 7.761, 17.541], [9.778, 4.837, 23.514], [1.822, 4.093, 18.293], [9.78, 8.333, 23.509], [8.485, 6.583, 23.142], [4.48, 3.09, 21.563], [9.732, 6.586, 21.553], [7.338, 4.834, 23.572], [3.23, 3.08, 23.147], [8.486, 10.083, 23.139], [5.897, 1.334, 22.047], [9.735, 10.085, 21.553], [3.232, 10.081, 23.145], [0.481, 8.206, 19.939], [4.847, 3.24, 19.394], [6.272, 6.885, 17.91], [4.787, 6.635, 19.207], [3.232, 6.58, 23.147], [5.898, 8.335, 22.046], [4.534, 10.159, 19.478], [0.162, 2.972, 17.792], [3.557, 5.062, 18.857], [0.704, 10.066, 19.313], [1.835, 4.126, 16.273], [5.859, 4.952, 19.877], [10.638, 4.781, 14.148], [8.732, 4.75, 19.044], [8.994, 7.3, 17.91], [3.549, 6.388, 14.284], [2.97, 8.494, 13.366], [9.32, 9.699, 14.72], [4.864, 9.171, 15.04], [8.9, 4.805, 15.885], [4.166, 3.78, 14.033], [7.251, 5.05, 17.412], [6.437, -0.03, 13.815], [2.678, 2.038, 13.394], [5.45, 1.357, 19.946], [2.976, 10.02, 16.556], [2.313, 6.574, 16.21], [4.488, 2.827, 16.107], [8.246, 1.604, 18.919], [0.196, 5.295, 11.898]]}, "notes_on_the_results": {"known_limit": "Where our DFT code holds a lanthanide's 4f shell in the core, it uses pslibrary's PAW files with an added f projector. That projector was set by agreement with VASP, so a repeat in VASP isn't wholly independent. "}, "run_times": ["melt and quench of 2 cells with the learned potential PET-MAD, 64 runs (164 atoms): 3,923 to 6,856 s each on 4 vCPUs (AMD EPYC).", "r²SCAN relaxation in VASP, 127 runs (164 atoms): 1,276 to 7,498 s each on 16 vCPUs (AMD EPYC, Intel Xeon).", "HSE06 single point in VASP, 4 runs (164 atoms): 1,474 to 2,266 s each on 16 vCPUs (AMD EPYC)."]}